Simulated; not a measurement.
{"formula": "Ca6AuBi5", "space_group": "Cmmm", "property": "optical response and colour of a metal", "method": {"name": "r²SCAN+rVV10", "program": "dft", "known_error": "In our tests on 21 metals, its reflectance near 633 nm missed the measured one by 4 percentage points in the median, but by 19 to 28 in copper, TiN and AuAl₂, and in an earlier test by 38 in VN."}, "notes": ["The spectrum is that of independent particles, without local fields or spin–orbit coupling. The free electrons' damping isn't calculated, but taken as 0.1 eV. The transitions between bands are smeared by 0.1 eV, and their lifetimes, which would smooth peaks and dips, are left out.", "A reflectance is a flat surface's at normal incidence, and the colour is that of its mirror reflection in daylight. They and ε are means over polarisations. The film is free-standing and has that mean ε, and the sunlight is AM1.5G. The sphere is far smaller than the wavelength, and a value for a range is a mean over photon energy. The dip is the lowest clear local minimum from 390 to 750 nm, and its place is only rough.", "The lowest plasmon is taken as the first energy at which ε₁ rises through zero with an ε₂ under 2, or under 5 if that zero is sharp. The strongest peak of energy loss can lie far higher. Over 8 eV ε₁ often grazes zero, so the plasmon can be many eV wide, and another zero could have counted. Its energy hasn't been tested against measurement."], "structure": {"cell": {"a": 5.589, "b": 16.778, "c": 7.481}, "sites": [["Ca", "4k", 0, 0, 0.2436], ["Ca", "8n", 0, 0.3393, 0.2411], ["Au", "2b", 0.5, 0, 0], ["Bi", "2c", 0.5, 0, 0.5], ["Bi", "4i", 0, 0.1622, 0], ["Bi", "4j", 0, 0.1692, 0.5]], "relaxed_in": "r²SCAN+rVV10", "starting_structure": "a calculated one from the Alexandria database"}, "values": {"unscreened_plasma_energy_of_free_electrons_eV": 4.86, "least_unscreened_plasma_energy_over_polarisations_eV": 4.17, "polarisation_of_plasmon_and_onset": "along c", "lowest_plasmon_eV": 11.28, "interband_onset_eV": null, "reflectance_percent": {"450 nm": 38, "550 nm": 54, "633 nm": 59, "650 nm": 61}, "permittivity_at_633_nm": {"ε1": -5.4, "ε2": 10}, "dip_in_reflectance": {"wavelength_nm": 400, "reflectance_percent": 30}, "interband_ε2": {"0.5 eV": 12, "0.75 eV": 12, "1 eV": 13, "1.25 eV": 25, "1.5 eV": 21, "2 eV": 10, "3 eV": 5.7, "5 eV": 6.8}, "plasmonic_quality_−ε1/ε2_at_633_nm": 0.52, "colour_CIELAB": {"L*": 78, "a*": -4, "b*": 16, "C*": 16}, "sunlight_absorbed_by_an_opaque_piece_percent": 42, "daylight_through_a_10_nm_film_percent": 41, "width_of_hyperbolic_range_eV": 0.0, "absorption_of_a_small_sphere_in_water_um2_per_um3": {"400 to 700 nm": 31, "700 to 1350 nm": 6.3}, "mean_interband_ε2_from_800_to_2500_nm": 17}, "ground_state": {"method": "r²SCAN+rVV10", "program": "dft", "energy_above_hull_meV_per_atom": 116, "magnetic_order": "none"}, "notes_on_the_results": {"notes": ["The free electrons' plasma energy is 4.86 eV (4.4 along a, 4.2 along b and 5.9 along c). The plasmon is given for light polarised along c, where the crystal conducts best. That polarisation's ε₁ first rises through zero at 2.98 eV, but with an ε₂ of 5.3 that is too damped to count as a plasmon. The lowest zero that is sharp, or has little loss, is the plasmon at 11.28 eV.", "Up to 8 eV, the mean ε₂ of the transitions between bands has local peaks of 29 at 1.4 eV and 9.2 at 3.9 eV. For light polarised along c, the ε₂ of the transitions between bands is already over 1 at 0.3 eV, the lowest energy that is looked at, so no onset is given. A clear window, in which it stays under 1 just above the plasmon, is looked for only where the plasmon lies under 5 eV.", "At 633 nm, by axis, ε is −3.5 + 12i along a, −4.3 + 12i along b and −8.5 + 6.5i along c. Depending on the polarisation, it reflects 53% along a, 54% along b and 70% along c, a contrast of 17 points.", "Between 0.5 and 5 eV, a small sphere of it in water absorbs with its most prominent peak at 2.68 eV, where its cross-section for each volume is 46 μm² per μm³ and ε is −2.5 + 4.8i for the polarisation that absorbs most. By 5 eV that cross-section has risen further, to 73. The sphere's plasmon needs ε₁ near −3.5 and a small ε₂.", "From 3.93 eV to 4.45 eV, ε₁ is negative for one polarisation and positive for another, and that is the widest of several such stretches. But to count as hyperbolic it has to be larger in size than ε₂ in both, and no such range is 0.05 eV wide. Within that stretch it comes nearest at 4.03 eV, where ε is 0.93 + 8.8i along a, 0.50 + 8.8i along b and −0.93 + 8.9i along c."]}, "run_times": {"this_property": ["r²SCAN+rVV10 single point with independent-particle optics (12 atoms, 162 k-points, 204 bands, k·p interpolation between the k-points): 81 s on 16 vCPUs (Intel Xeon)."]}}